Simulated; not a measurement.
{"formula": "C6H5Ag2ClO5S", "space_group": "P2_1/c", "property": "refractive index and optical absorption", "method": {"name": "r²SCAN+rVV10 by independent particles, moved to HSE06's gap, without excitons, local fields, phonons or spin–orbit coupling", "program": "dft", "known_error": "In our tests on 54 crystals with direct gaps over 1.2 eV, it missed the refractive index measured below the gap by 3% on average, while Abbe numbers were about a quarter too high, and absorption near the edge was often only half the measured."}, "notes": ["Local fields would lower the index and the absorption most for light polarised perpendicular to its layers. In our tests on four layered semiconductors, that index less the one within the layers was 0.2 to 0.6 too high, so a large birefringence may be half the real one, and a small one many times too small or of the wrong sign.", "The onsets share the error of HSE06's gap. In our tests on 80 compounds of Cu or Ag, HSE06 missed the measured gap by 0.35 eV on average, and was usually too narrow.", "Coordinates of k are in the reciprocal axes of the conventional cell.", "The remaining notes are on the crystal's structure and ground state.", "r²SCAN+rVV10 puts Cu's and Ag's filled d levels too high, so such a compound's gap is typically 0.6 to 1.1 eV too narrow, and can close."], "structure": {"cell": {"a": 9.465, "b": 10.874, "c": 9.112, "beta": 100.55}, "sites": [["Ag", "4e", 0.0619, 0.1379, 0.4504], ["Ag", "4e", 0.2568, 0.6166, 0.881], ["H", "4e", -0.0051, 0.1974, 0.1461], ["H", "4e", 0.1358, 0.6608, 0.6115], ["H", "4e", 0.3749, 0.0401, 0.0283], ["H", "4e", 0.4637, 0.7174, 0.3677], ["H", "4e", 0.4528, 0.1553, 0.6107], ["C", "4e", 0.0218, 0.6402, 0.5831], ["C", "4e", 0.0435, 0.0812, 0.8083], ["C", "4e", 0.0524, 0.1632, 0.0614], ["C", "4e", 0.189, 0.0466, 0.8538], ["C", "4e", 0.1961, 0.1272, 0.1001], ["C", "4e", 0.2642, 0.0691, 0.9976], ["O", "4e", 0.0303, 0.5591, 0.8264], ["O", "4e", 0.1983, 0.6361, 0.1702], ["O", "4e", 0.291, 0.0615, 0.6075], ["O", "4e", 0.4238, 0.559, 0.3127], ["O", "4e", 0.4679, 0.7023, 0.9167], ["S", "4e", 0.2826, 0.5275, 0.2287], ["Cl", "4e", 0.2888, 0.1534, 0.2808]], "relaxed_in": "r²SCAN+rVV10", "starting_structure": "a measured one from the Crystallography Open Database"}, "values": {"refractive_index_at_long_wavelengths": 1.87, "electronic_permittivity": 3.49, "refractive_index_at_589_nm": 1.92, "refractive_index_at_589_nm_by_polarisation": {"along b": 1.83, "at 22° from a": 1.88, "at 33° from c": 2.05}, "birefringence_at_long_wavelengths": 0.193, "birefringence_at_589_nm": 0.219, "abbe_number": 20, "onset_of_direct_absorption_at_1_per_μm_eV": 3.75, "onset_above_band_gap_eV": 0.15, "onset_of_direct_absorption_at_10_per_μm_eV": 4.02, "direct_absorption_at_589_nm_per_μm": 0, "efficiency_of_an_ideal_solar_cell_0.5_μm_thick_by_direct_absorption_percent": 0.4}, "ground_state": {"method": "r²SCAN+rVV10", "program": "dft", "energy_above_hull_meV_per_atom": 281, "magnetic_order": "none"}, "notes_on_the_results": {"notes": ["Every transition is moved up by 0.80 eV, which makes the least direct gap 3.61 eV, as in HSE06. That is also its band gap, to within 0.02 eV.", "The transition across r²SCAN+rVV10's least direct gap, at the zone-boundary point k = (0.5, 0, 0), is forbidden or nearly so: its Kane energy 2|p|²/m is under 0.01 eV. The first transition at that point whose mean Kane energy is 1 eV or more lies 0.51 eV higher.", "Some polarisation reaches 1 per μm at 3.74 eV, and at 4.06 eV all of them do, a spread of 0.32 eV. The first polarisation lies along b and the last at 7° from c, 90° apart.", "Up to 11 eV, the mean ε₂, smoothed by 0.1 eV, has peaks of 2.2 at 4.1 eV, 3.9 at 4.9 eV and 2.0 at 6.4 eV.", "The remaining notes are on the crystal's structure and ground state.", "Its volume ends 7% smaller than in the measured structure from which it began. The calculation leaves out thermal and zero-point expansion."]}, "run_times": {"this_property": ["HSE06 single point with band energies (80 atoms, 8 k-points, bands at 4 k-points): 80 s on 32 vCPUs (Intel Xeon).", "r²SCAN+rVV10 single point with independent-particle optics (80 atoms, 3×3×3 k-mesh, 430 bands, k·p interpolation between the k-points): 2.9 min on 16 vCPUs (Intel Xeon).", "r²SCAN+rVV10 single point with independent-particle optics (80 atoms, 3×3×3 k-mesh, 1 k-point for the optics, 117 empty bands): 74 s on 16 vCPUs (Intel Xeon).", "Together these used 1.8 vCPU-hours."]}}